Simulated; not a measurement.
{"formula": "PuB2O6", "space_group": "C2", "property": "refractive index and optical absorption", "method": {"name": "r²SCAN+rVV10 by independent particles, moved to HSE06's gap, without excitons, local fields, phonons or spin–orbit coupling", "program": "dft", "known_error": "We have no test on magnets, and in our tests on 54 other crystals with direct gaps over 1.2 eV, it missed the refractive index measured below the gap by 3% on average."}, "notes": ["Spin–orbit coupling, which is left out, splits a partly filled f shell, and may change the gap and this spectrum markedly.", "The onsets share the error of HSE06's gap. We have no test on such magnets, and in our tests on four magnetic dioxides of actinides HSE06 missed the measured gap by 0.3 eV on average.", "The remaining notes are on the crystal's structure and ground state.", "A partly filled 5f shell has several states in r²SCAN, and a calculation can end in one that is up to 0.1 eV per atom above the lowest, with another gap and another ranking of the magnetic orders.", "r²SCAN puts the filled 5f levels of plutonium too high and the empty ones too low, so the real gap may be much wider than r²SCAN's, as it was by 1.5 to 2 eV in our tests of three dioxides.", "r²SCAN+rVV10 can choose the wrong magnetic order, or give one to a crystal that really has none."], "caution": "Some of these results are doubtful; see the notes after them.", "structure": {"cell": {"a": 10.388, "b": 4.17, "c": 5.562, "beta": 109.21}, "sites": [["Pu", "2a", 0, 0, 0], ["B", "4c", 0.2002, 0.6007, 0.3951], ["O", "4c", 0.1007, 0.4912, 0.1953], ["O", "4c", 0.1017, 0.997, 0.8059], ["O", "4c", 0.2152, 0.9314, 0.4013]], "relaxed_in": "r²SCAN+rVV10", "starting_structure": "a guess, made by putting other elements into another crystal's structure, and relaxing or resizing it with learned potentials"}, "values": {"refractive_index_at_long_wavelengths": 1.79, "electronic_permittivity": 3.2, "refractive_index_at_589_nm": 1.82, "refractive_index_at_589_nm_by_polarisation": {"at 51° from a": 1.75, "along b": 1.8, "at 32° from c": 1.91}, "birefringence_at_long_wavelengths": 0.168, "birefringence_at_589_nm": 0.167, "abbe_number": 30, "onset_of_direct_absorption_at_1_per_μm_eV": 3.41, "onset_above_band_gap_eV": 0.06, "onset_of_direct_absorption_at_10_per_μm_eV": 4.4, "direct_absorption_at_589_nm_per_μm": 0, "efficiency_of_an_ideal_solar_cell_0.5_μm_thick_by_direct_absorption_percent": 1.4}, "ground_state": {"method": "r²SCAN+rVV10", "program": "dft", "energy_above_hull_meV_per_atom": 0, "magnetic_order": "ferromagnetic", "kind_of_order_is_decided_in_this_method": false}, "notes_on_the_results": {"notes": ["Every transition is moved up by 1.99 eV, which makes the least direct gap 3.35 eV, as in HSE06. That is also its band gap.", "The transition across r²SCAN+rVV10's least direct gap, at Γ, is forbidden or nearly so: its Kane energy 2|p|²/m is under 0.01 eV. No transition at that point up to 3.0 eV higher has a mean Kane energy of 1 eV.", "Some polarisation reaches 1 per μm at 3.38 eV, and at 4.97 eV all of them do, a spread of 1.59 eV. The first polarisation lies along b and the last at 34° from a, 90° apart. In between, the strongest absorption falls back to 0.00 per μm, at 3.91 eV.", "Up to 10 eV, the mean ε₂, smoothed by 0.1 eV, has 5 peaks, of which the lowest in energy and the most prominent are 0.25 at 3.6 eV, 2.1 at 6.0 eV, 2.7 at 8.0 eV and 2.0 at 9.1 eV.", "The shift exceeds the gap that it corrects, so the strength of the absorption near the edge is uncertain. Where that absorption is strong, the index is uncertain too, even at long wavelengths. In a magnet one shift for all transitions is crude, and those within an ion's own shell, which colour many such crystals, are missing. Local fields would lower the index and the absorption most for light polarised perpendicular to its layers. In our tests on four layered semiconductors, that index less the one within the layers was 0.2 to 0.6 too high, so a large birefringence may be half the real one, and a small one many times too small or of the wrong sign. With Pu, spin–orbit coupling could lower the edge by anything from almost nothing to about 1.2 eV, and no value from this spectrum is corrected for that. If p, d or f levels of Pu form a band edge, spin–orbit coupling mixes them, which can brighten a weak or forbidden transition, though not one that parity forbids, and can shrink the spread between polarisations. r²SCAN+rVV10 misplaces the f levels of Pu, so the transitions from or to them are unreliable.", "The remaining notes are on the crystal's structure and ground state.", "The ground state's moments on plutonium are the spins alone, without the orbital moments that spin–orbit coupling brings. The real moments on plutonium, and their order, may be quite different, or they may vanish.", "The magnetic order is undecided, since the lowest states are too close to rank with confidence."]}, "run_times": {"this_property": ["HSE06 single point with band energies, 2 runs (9 atoms, 60 k-points, bands at 4 k-points, spin-polarised): 2.1 to 2.6 min each on 16 vCPUs (AMD EPYC).", "PBEsol+U single point, 2 runs (9 atoms, 30 k-points, spin-polarised): 4 to 8 s each on 4 vCPUs (AMD EPYC).", "PBEsol+U search for the lowest filling of the orbitals (9 atoms, 30 k-points, spin-polarised, light settings): 14 s on 4 vCPUs (AMD EPYC).", "r²SCAN+rVV10 single point with independent-particle optics, 2 runs (9 atoms, 360 k-points, spin-polarised): 39 s (1 k-point for the optics, 25 empty bands) and 2.0 min (38 empty bands, k·p interpolation between the k-points) on 16 vCPUs (AMD EPYC).", "Together these used 2.0 vCPU-hours."]}}